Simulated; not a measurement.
{"formula": "Pb3O4", "space_group": "P4_2/mbc", "property": "the band gap as a Kohn–Sham gap plus an explicit derivative discontinuity", "method": {"name": "the GLLB-SC potential, starting from the crystal as relaxed in r²SCAN", "program": "GPAW 26.7.0", "run_in": "GLLB-SC", "in_general": "Kuisma and colleagues' potential (2010) models exact exchange, and jumps when an electron is added. It runs self-consistently on the ground state's structure, in any antiferromagnetic order, without spin–orbit coupling. Against measured gaps (Tran and Blaha's list, 2017), at measured cells, ours err by 0.35 eV without bias for 29 common s–p semiconductors. They average 0.8 eV too high for 19 wide-gap insulators, and 0.9 too low for four copper(I) compounds. GPAW gives the levels and the discontinuity, and our own scripts find the band edges. Any check in JDFTx uses pseudopotentials from an atomic solver of our own, since it can't read GPAW's files."}, "structure": {"cell": {"a": 8.902, "c": 6.631}, "sites": [["Pb", "4d", 0, 0.5, 0.25], ["Pb", "8h", 0.1453, 0.1641, 0], ["O", "8g", 0.3289, 0.8289, 0.25], ["O", "8h", 0.0945, 0.6342, 0]], "relaxed_in": "r²SCAN", "starting_structure": "a measured one from the Crystallography Open Database"}, "values": {"band_gap_in_GLLB-SC_in_eV": 2.24, "excess_of_the_least_direct_gap_over_the_band_gap_in_GLLB-SC_in_eV": 0.05}, "notes_on_the_results": {"notes": ["Band gap in GLLB-SC, by GPAW, on the structure that r²SCAN gave: 2.24 eV, indirect, from M to Γ. The least direct gap is 2.29 eV, at Γ.", "The Kohn–Sham levels lie 1.59 eV apart, and the derivative discontinuity raises the empty ones by 0.65 eV.", "Band gap in r²SCAN itself, by our DFT code in the ground state: 1.52 eV, indirect, from M to Γ."]}, "run_times": {"this_calculation": ["GPAW, GLLB-SC ground state and band-edge search (28 atoms, 16 k-points): 29 min on 16 vCPUs (AMD EPYC)."]}}